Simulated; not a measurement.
{"formula": "Y3NS3", "space_group": "Pnma", "property": "relaxed structure and formation energy", "method": {"name": "r²SCAN", "program": "dft", "known_error": "On compounds other than oxides and halides in our tests, it missed measured formation enthalpies by 0.06 eV per atom and volumes by 1.6% on average. Its competing phases and elements may have used any of our builds. Put on one zero, their energies agreed within 0.13 meV per atom in nine of ten, but about one magnetic run in fifty ended in another state."}, "notes": ["A learned potential took the relaxation's first steps, and DFT finished it. No distortion of lower symmetry was looked for, except any that an order of spins or orbitals brings, so the crystal may be unstable against one.", "The hull is built from a list of measured and predicted phases of these elements, in the same method. Most of those were relaxed by a learned potential and then loosely by DFT, which in a few left the potential's cell as it was.", "In our tests the cohesive energies of 22 transition metals missed by 0.4 eV per atom on average, and a compound carries its elements' errors in proportion.", "A label such as Y1 counts that element's sites, in the structure's order.", "The formation energy is relative to hcp Y (ferromagnetic in r²SCAN, unlike the real metal; the moments lower that metal by about 40 meV per Y atom), N₂ molecules and orthorhombic S₈.", "The gap in r²SCAN is typically 20 to 30% too narrow, by our tests."], "caution": "Some of these results are doubtful; see the notes after them.", "structure": {"cell": {"a": 11.947, "b": 3.82, "c": 12.906}, "sites": [["Y", "4c", 0.0486, 0.25, 0.1419], ["Y", "4c", 0.0644, 0.25, 0.6324], ["Y", "4c", 0.2101, 0.25, 0.8589], ["N", "4c", 0.033, 0.25, 0.798], ["S", "4c", 0.0947, 0.25, 0.4033], ["S", "4c", 0.2764, 0.25, 0.1919], ["S", "4c", 0.3673, 0.25, 0.4904]], "relaxed_in": "r²SCAN", "before_relaxation": {"source": "a calculated one from the Alexandria database", "space_group": "Pnma", "cell": {"a": 11.977, "b": 3.831, "c": 12.993}, "sites": [["Y", "4c", 0.0489, 0.25, 0.1407], ["Y", "4c", 0.0635, 0.25, 0.6328], ["Y", "4c", 0.2104, 0.25, 0.8584], ["N", "4c", 0.0323, 0.25, 0.7985], ["S", "4c", 0.0952, 0.25, 0.4038], ["S", "4c", 0.2764, 0.25, 0.1921], ["S", "4c", 0.3667, 0.25, 0.49]]}}, "values": {"formation_energy_eV_per_atom": -2.291, "energy_above_hull_meV_per_atom": 9, "cohesive_energy_eV_per_atom": 6.01, "band_gap_eV": 1.82, "gap_is_direct": true, "least_direct_gap_eV": 1.82, "density_g_per_cm3": 4.25, "volume_Å3_per_atom": 21.04, "magnetic_order": "none", "dimensions_of_bonding": 3, "is_polar": false, "nearest_neighbours_Å": {"Y–N": 2.17, "Y–S": 2.72}, "neighbours": {"Y1": "2 N at 2.28 Å (114° apart) and 5 S (4 at 2.76 to 2.91 and 1 at 3.42 Å) [1 more S at 3.90 Å]", "Y2": "1 N at 2.17 Å and 5 S (2 at 2.73, 2 at 2.80 and 1 at 2.98 Å) [YNS₅ octahedron, uneven bonds, angles 81 to 101°]", "Y3": "1 N at 2.26 Å and 6 S (2 at 2.72, 2 at 2.88 and 2 at 3.07 Å)", "N": "4 Y (1 at 2.17, 1 at 2.26 and 2 at 2.28 Å)", "S1": "6 Y at 2.73 to 3.42 Å", "S2": "5 Y (3 at 2.80 and 2 at 2.88 Å)", "S3": "5 Y (2 at 2.72, 1 at 2.76 and 2 at 2.91 Å)"}, "shortest_distances_of_other_pairs_Å": {"Y–Y": 3.4}, "lowest_mixture_of_other_formulas": [{"formula": "Y4N2S3", "space_group": "C2/m", "share_of_atoms": 0.643, "formation_energy_eV_per_atom": -2.239, "structure_is_from": "the Materials Project"}, {"formula": "Y2S3", "space_group": "Ia-3", "share_of_atoms": 0.357, "formation_energy_eV_per_atom": -2.408, "structure_is_by_analogy": true}], "energy_above_that_mixture_meV_per_atom": 9}, "notes_on_the_results": {"notes": ["Through its 2 N and 5 S, Y1 shares edges with 11 Y, and corners with 5 Y. Through its 1 N and 5 S, Y2 shares a face with 1 Y, edges with 7 Y, and corners with 9 Y (Y–S–Y 106 to 164°). Through its 1 N and 6 S, Y3 shares faces with 3 Y, edges with 6 Y, and corners with 8 Y.", "The Y₂S₃ in the mixture lies 9 meV per atom below a measured form, which is in space group P2_1/m (COD 4030479).", "Learned potentials relaxed some other structures of this formula and put them higher, and DFT didn't calculate them, so one may still be lower. The nearest is in space group P2_1/c, and is estimated to lie about 35 meV per atom higher.", "The relaxed crystal is itself among the listed phases, one built by analogy with a form of Dy₃NS₃.", "No moments survive from a start with parallel spins.", "The band gap is direct, at Γ."]}, "run_times": {"relaxation_and_ground_state": ["The learned potential PET-MAD, first guess at the structure, which DFT may not use (28 atoms): 19 s on 4 vCPUs (AMD EPYC).", "r²SCAN single point (28 atoms, 20 k-points, spin-polarised): 36 s on 4 vCPUs (AMD EPYC).", "r²SCAN single point (28 atoms, 84 k-points): 21 s on 16 vCPUs (AMD EPYC).", "r²SCAN relaxation (28 atoms, 20 k-points, 6 steps): 14 s on 16 vCPUs (AMD EPYC).", "r²SCAN single point with band energies (28 atoms, 20 k-points, bands at 42 k-points): 25 s on 16 vCPUs (AMD EPYC).", "r²SCAN single point with band energies (28 atoms, 20 k-points, bands at 4 k-points): 18 s on 4 vCPUs (AMD EPYC).", "Together these used 21 vCPU-minutes."]}}